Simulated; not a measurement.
{"formula": "K2VI4Br2", "space_group": "C2/m", "property": "relaxed structure and formation energy", "method": {"name": "r²SCAN+U+rVV10 (U = 1 eV on V)", "program": "dft", "known_error": "On oxides and halides with a U in our tests, it missed measured formation enthalpies by 0.03 eV per atom and volumes by 2% on average. Its competing phases and elements may have used any of our builds. Put on one zero, their energies agreed within 0.13 meV per atom in nine of ten, but about one magnetic run in fifty ended in another state."}, "notes": ["A learned potential took the relaxation's first steps, and DFT finished it. No distortion of lower symmetry was looked for, except any that an order of spins or orbitals brings, so the crystal may be unstable against one.", "The values with spin–orbit coupling rest on a further run, with no atom moved and the spins started along c. All the others leave it out.", "The hull is built from a list of measured and predicted phases of these elements, in the same method. Most of those were relaxed by a learned potential and then loosely by DFT, which in a few left the potential's cell as it was.", "The energies of the metals with a U, and of O₂, F₂ and Cl₂, each have a shift that is fitted to measured formation enthalpies.", "The formation energy is relative to bcc K, V's fitted energy, solid I₂ and solid Br₂.", "Our list of phases has no other structure of this formula, so none was compared.", "Its two gaps alone don't show whether spin–orbit coupling has inverted the bands.", "In our tests on five chlorides and bromides, the gap in r²SCAN with a U was up to 1.5 eV too narrow.", "r²SCAN+U+rVV10 can choose the wrong magnetic order, or give one to a crystal that really has none.", "A U can give moments to a compound with one d electron that really has none, as it does the metal SrVO₃, and VO₂, whose ions really pair."], "caution": "Some of these results are doubtful; see the notes after them.", "values": {"formation_energy_eV_per_atom": -1.08, "energy_above_hull_meV_per_atom": 84, "band_gap_eV": 0.32, "gap_is_direct": false, "least_direct_gap_eV": 0.33, "density_g_per_cm3": 4.22, "volume_Å3_per_atom": 34.84, "magnetic_order": "ferromagnetic", "kind_of_order_is_decided_in_this_method": false, "net_moment_μB_per_formula_unit": 1.0, "formation_energy_with_spin_orbit_eV_per_atom": -1.072, "band_gap_with_spin_orbit_eV": 0.23, "dimensions_of_bonding": 3, "is_polar": false, "nearest_neighbours_Å": {"V–Br": 2.4, "V–I": 2.77, "K–Br": 3.51}, "neighbours": {"K": "3 Br (1 at 3.51 and 2 at 4.05 Å) and 8 I (4 at 3.73, 2 at 3.76 and 2 at 3.77 Å) [1 more Br at 4.61 Å]", "V": "2 Br at 2.40 Å (180° apart) and 4 I at 2.77 Å [VBr₂I₄ octahedron]", "I": "1 V at 2.77 Å and 4 K (2 at 3.73, 1 at 3.76 and 1 at 3.77 Å)", "Br": "1 V at 2.40 Å and 3 K (1 at 3.51 and 2 at 4.05 Å)"}, "lowest_mixture_of_other_formulas": [{"formula": "KI3", "space_group": "Pnma", "share_of_atoms": 0.444, "formation_energy_eV_per_atom": -0.867, "structure_is_by_analogy": true}, {"formula": "VBr2", "space_group": "P-3m1", "share_of_atoms": 0.333, "formation_energy_eV_per_atom": -1.209, "structure_is_from": "the Materials Project"}, {"formula": "KI", "space_group": "Fm-3m", "share_of_atoms": 0.222, "formation_energy_eV_per_atom": -1.693, "structure_is_from": "the Materials Project"}], "energy_above_that_mixture_meV_per_atom": 84}, "structure": {"cell": {"a": 12.575, "b": 8.106, "c": 8.118, "beta": 130.73}, "sites": [["K", "4i", 0.2494, 0, 0.782], ["V", "2a", 0, 0, 0], ["I", "8j", 0.0266, 0.241, 0.2662], ["Br", "4i", 0.2502, 0, 0.215]], "relaxed_in": "r²SCAN+U+rVV10 (U = 1 eV on V)", "before_relaxation": {"source": "a calculated one, made by putting other elements into a structure from the Materials Project or the Crystallography Open Database and relaxing it with the learned potential PET-OMat", "space_group": "C2/m", "cell": {"a": 13.052, "b": 8.111, "c": 8.31, "beta": 128.14}, "sites": [["K", "4i", 0.2456, 0, 0.77], ["V", "2a", 0, 0, 0], ["I", "8j", 0.0266, 0.2408, 0.2612], ["Br", "4i", 0.2342, 0, 0.1874]]}}, "notes_on_the_results": {"notes": ["Another state ties with parallel spins, which are shown by convention.", "The magnetic order is undecided, since the lowest states are too close to rank with confidence. The spins lie 7.4 Å or more apart and hardly couple, so they would be paramagnetic at all but the lowest temperatures.", "Occupations of the d shells' natural orbitals, out of 1 for each spin, with U = 1 eV on V: V, majority 1.00, 0.50, 0.43, 0.26, 0.25 and minority 0.37, 0.36, 0.14 × 2, 0.07.", "The electrons with a U may settle in several states, and this is the lowest that a search found in this cell.", "The band gap runs from the top of the valence bands at Γ in the minority spin to the bottom of the conduction bands at Γ in the other. The least direct gap within one spin lies at Γ."]}, "run_times": {"relaxation_and_ground_state": ["The learned potential PET-OMat, first guess at the structure, which DFT may not use (9 atoms): 10 s on 4 vCPUs (Intel Xeon).", "r²SCAN+U+rVV10 single point, 17 runs (9 atoms): from 10 s (16 k-points, spin-polarised, light settings) to 54 s (3×3×3 k-mesh, spin-polarised) on 4 vCPUs (Intel Xeon), summing to 7.4 min.", "r²SCAN+U+rVV10 single point, 13 runs (spin-polarised): from 12 s (18 atoms, 30 k-points, light settings) to 57 s (18 atoms, 64 k-points) on 16 vCPUs (Intel Xeon), summing to 4.5 min.", "r²SCAN+U+rVV10 search for the lowest filling of the orbitals, 2 runs (9 atoms, 2×2×2 k-mesh, spin-polarised, light settings): 37 s to 8.2 min each on 4 vCPUs (Intel Xeon).", "r²SCAN+U+rVV10 relaxation, 2 runs (9 atoms, spin-polarised): 38 s (4×4×4 k-mesh, 6 steps) and 42 s (60 k-points, 8 steps) on 16 vCPUs (Intel Xeon).", "r²SCAN+U+rVV10 single point with band energies, 2 runs (9 atoms, 128 k-points, spin-polarised): 27 s (bands at 28 k-points) and 36 s (bands at 134 k-points) on 16 vCPUs (Intel Xeon).", "r²SCAN+U+rVV10 single point with band energies (9 atoms, 36 k-points, bands at 12 k-points, spin-polarised): 39 s on 4 vCPUs (Intel Xeon).", "r²SCAN+U+rVV10+SOC single point with band energies, 2 runs (9 atoms, 36 k-points): 32 s (bands at 12 k-points) and 48 s (with a search for the band edges over many further k-points) on 16 vCPUs (Intel Xeon).", "Together these used 3.3 vCPU-hours."]}}